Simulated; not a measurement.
{"formula": "SrIr6Si4", "space_group": "P-6m2", "property": "electric field gradients and quadrupole couplings", "method": {"name": "r²SCAN", "program": "dft", "known_error": "These runs use's own PAW data, which differ from the ground state's."}, "notes": ["The gradients are for atoms at rest. Vzz is the tensor's principal value of largest size. A coupling is the size of eQVzz/h, for the isotope's tabulated quadrupole moment Q (Stone, IAEA, INDC(NDS)-0833, 2021). A site's number counts its element's sites in the structure's order.", "Spin–orbit coupling is left out, which can move the gradients at and beside Ir. In our tests it moved some heavy elements' by next to nothing, and Bi's in Bi₂Se₃ by over half."], "caution": "Some of these results are doubtful; see the notes after them.", "values": {"sites": {"Sr": {"Vzz_1e21_V_per_m2": -4.45, "asymmetry": 0.0, "isotope": "87Sr", "quadrupole_coupling_size_MHz": 32.9, "highest_NQR_line_MHz": 5.48}, "Ir1": {"Vzz_1e21_V_per_m2": 12.4, "asymmetry": 0.09, "Vzz_axis": "at right angles to c", "isotope": "191Ir", "quadrupole_coupling_size_MHz": 244, "highest_NQR_line_MHz": 122}, "Ir2": {"Vzz_1e21_V_per_m2": -8.61, "asymmetry": 0.88, "Vzz_axis": "at right angles to c", "isotope": "191Ir", "quadrupole_coupling_size_MHz": 170, "highest_NQR_line_MHz": 95.3}, "Si1": {"Vzz_1e21_V_per_m2": 1.17, "asymmetry": 0.0}, "Si2": {"Vzz_1e21_V_per_m2": 2.75, "asymmetry": 0.7}}}, "structure": {"cell": {"a": 7.031, "c": 3.838}, "sites": [["Sr", "1a", 0, 0, 0], ["Ir", "3j", 0.5328, 0.4672, 0], ["Ir", "3k", 0.2007, 0.7993, 0.5], ["Si", "1c", "1/3", "2/3", 0], ["Si", "3k", 0.8013, 0.1987, 0.5]], "relaxed_in": "r²SCAN", "starting_structure": "a calculated one from the Alexandria database"}, "ground_state": {"method": "r²SCAN", "program": "dft", "energy_above_hull_meV_per_atom": 2, "magnetic_order": "none"}, "notes_on_the_results": {"notes": ["By Löwdin's projections in the DFT code, Ir1's d orbitals hold 8.06 electrons, and dxy + dx²−y² − (dxz + dyz)/2 − dz² is +0.03, with z along the axis of Vzz; Ir2's d orbitals hold 8.12 electrons, and dxy + dx²−y² − (dxz + dyz)/2 − dz² is +0.09, with z along the axis of Vzz. These counts move charge from anions to cations, so they compare only between sites with like neighbours, and to about 0.03 electron. A positive imbalance makes Vzz more positive, but uneven p orbitals, which aren't counted, often outweigh it.", "The gradient at Ir1 and Ir2 is less sure than the known error says.", "At Sr, Si1 and Si2, a coarser mesh of k-points may change the gradient by up to a quarter, or by 0.04 × 10²¹ V/m² where it is small.", "Where the asymmetry is near 1, Vzz's sign and axis say little."]}, "run_times": {"this_property": ["r²SCAN single point with electric field gradients (11 atoms, 1,377 k-points): 81 s on 4 vCPUs (Intel Xeon).", "r²SCAN single point with electric field gradients on a coarser k-mesh as a check (11 atoms, 637 k-points): 13 s on 4 vCPUs (Intel Xeon).", "r²SCAN single point (11 atoms, 637 k-points): 31 s on 4 vCPUs (AMD EPYC).", "Together these used 8.3 vCPU-minutes."]}}